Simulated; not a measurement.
{"reaction": "[Mn(H₂O)₆]³⁺ + C₆H₅O₇³⁻ ⇌ [Mn(C₆H₅O₇)(H₂O)₃] + 3 H₂O", "what": "Binding of C₆H₅O₇³⁻, to give Mn(III) with 1 × citrate, at a net charge of 0", "ligand": {"name": "citrate", "as_a_neutral_molecule": "C₆H₈O₇", "SMILES_without_its_movable_protons,_and_with_its_donors_numbered": "[O-:1]C(CC([O-:4])=[O:5])(CC([O-:6])=[O:7])C([O-:2])=[O:3]"}, "about": "An equilibrium in water at 25 °C and infinite dilution, of the sort that decides what wet etches, cleans and polishes dissolve and keep in solution. A complex here has one central atom, and is given in its lowest form found, with whatever number of bound waters that has. Ions and ligands are crossed to fill series, so many of these species would really precipitate, polymerise or react further, or form too slowly to be seen, and none of that is considered.", "series": ["Binding of C₆H₅O₇³⁻, to give M(III) with 1 × citrate, at a net charge of 0", "Binding of L, with a charge of −3, to give Mn(III) with 1 × L, at a net charge of 0", "Binding of C₆H₅O₇³⁻, to give Mn(III) with n × citrate, at a net charge of +3 − 3n"], "method": {"solvent": "There are two models of the water, both inside a continuum. The fuller one gives each solute 12 explicit outer waters, beyond any that are bound to its centre. The other has no outer waters. The continuum has no hydrogen bonds, and hydrates small or highly charged ions too weakly, so without outer waters a reaction that neutralises charge is often too favourable by many powers of ten.", "structures": "The learned potential OrbMol-v2, with a cheap continuum and corrections from DFT, searched the number of bound waters, the donors, the protons' places, the shape and the conformation. The lowest forms were then relaxed in B3LYP-D4 by PySCF, in C-PCM water with SMD's radii, with def2-SVP on H to F, def2-TZVP on heavier atoms (less the main groups' f functions), and diffuse functions on N, chalcogens and halogens. They were ranked by their free energy in ωB97M-V, the main method, less 8 kJ/mol for each bound water, which is our estimate of its gain from outer waters. The lowest was given outer waters, as were any close second and any likely form with one or two more bound waters, which may last only among outer ones. The lowest of those was then taken, by that method and the potential's vibrations, or by DFT's own where those were in doubt. It's used in every method. The model with no outer waters uses the form from which that cluster was begun, which needn't be its own lowest. Except under its clusters, a species is described below as it is with no outer waters.", "outer_waters": "The learned potential searched about 250 arrangements of the outer waters on that form, and B3LYP-D4 relaxed the whole of the likeliest cluster in which the solute keeps its protons and ligands. Its vibrations are from one-sided differences of DFT's forces, less the potential's estimate of their anharmonic error. A solute X has the chemical potential of X(H₂O)₁₂, less that of (H₂O)₁₂ at a twelfth of the liquid's concentration. One minimum so stands for the liquid's many arrangements. Bound waters may come off as it relaxes, which leaves more than 12 outer ones, and those further ones are subtracted at water's own chemical potential. The solute's conformation isn't searched again among the waters, so it may keep an inner hydrogen bond that they would really open. A free ligand, or an ion with only water's ligands, usually has the mean of two or three independent searches. Any CCSD(T) value with outer waters is ωB97M-V's, plus what CCSD(T) changes in the reaction without them, in which each proton is for this counted as H₃O⁺ less H₂O. There is none if a species has another form among the waters.", "free_energies": "All methods share the terms for nuclear motion: a rigid rotor with B3LYP-D4's unscaled harmonic vibrations, from differences of its forces, with Grimme's free-rotor entropy for modes under about 100 cm⁻¹. Small imaginary wavenumbers, which waters' nearly free turns often give, count as real. The terms include the spin's multiplicity and the symmetry number, which for a complex and its clusters is that of its donors on the nearest ideal polyhedron, halved if it's chiral and its ligand isn't. A linear complex has the whole molecule's, if that is larger. Other forms, conformers and orbital degeneracy aren't counted. Solutes are at 1 mol/L, and water is the pure liquid.", "stand_ins": "So it searched again, with a closed-shell element standing in for the centre, for the forms of [Mn(C₆H₅O₇)(H₂O)₃]. DFT relaxed both results with the real element, and the second was taken if it was clearly lower or a new form.", "energies": "Final energies are single points by PySCF, in the def2-TZVPD basis with density fitting, in SMD's continuum of water at 25 °C, with SMD18's radii for Br and I and at least 2 Å for each metal. Elements past Kr have def2's scalar-relativistic core potentials, and there is no other relativity, no spin–orbit coupling and no counterpoise correction. The second continuum is C-PCM, with 1.2 times the van der Waals radii (1.32 Å for H, and at least 2.4 Å for metals) and no surface tensions. The values in a vacuum are on the same structures. There most ions with two or more negative charges don't bind their last electrons, which only the basis holds in. Open shells are unrestricted. Several fillings of the centre's open shell were tried where its levels lie close.", "water": "With outer waters, a water molecule's chemical potential is the step from (H₂O)₁₂ to (H₂O)₁₃, by the means of about 16 searches of each. Without them, it's that of one molecule in the continuum, at 55.34 mol/L.", "properties": "Charges, spins and Wiberg's bond orders are of ωB97M-V's orbitals in SMD, in intrinsic atomic orbitals that are built on the free atoms' Hartree–Fock orbitals. The frontier levels are that calculation's too, where the lowest empty one is often a diffuse state, and the dipole is about the centre of mass.", "tests": "Of 464 species that were searched again with twice the starts, 13 came out over 14 kJ/mol lower with outer waters, which is 2.5 powers of ten in a constant, and 13 as much higher. The largest fall was 25 kJ/mol. Of 925 searches of outer waters on ions that had several, 1 ended over 25 kJ/mol above their middle one, or the lower of two. Such a stray is left out, but wouldn't be noticed in a complex with a ligand, which nearly always has only one. In 189 reactions with no outer waters, ωB97M-V/def2-QZVPPD was 2.9 kJ/mol from the main method on average (4.2% of their free energies' mean size). In 189 reactions with no outer waters, ωB97M-V by Psi4 was 0.9 kJ/mol from the main method on average (1.3% of their free energies' mean size).", "runs": "The runs below include those on rival forms, whose warnings needn't apply to the forms that are used."}, "results": [{"model": "with 12 outer waters", "equation": "[Mn(H₂O)₆]³⁺ + C₆H₅O₇³⁻ ⇌ [Mn(C₆H₅O₇)(H₂O)₃] + 3 H₂O", "known_error": "Against 553 binding constants that were measured, or follow from measured constants, ωB97M-V's values with 12 outer waters were 2.5 powers of ten off on average (50% of their mean size), with a mean error of +1.8. The other methods' average misses were: PBE0-D3(BJ) 3.3, r²SCAN-D4 2.9, CCSD(T) 2.5 (on 131). Between like-charged cases that differ only in the ion or the ligand, the 2741 changes were off by 67% of their measured mean size, and 92% of the 1754 of a power of ten or more had the right sign. Within one oxidation state, the 2708 changes were off by 67% of their measured mean size, and 92% of the 1736 of a power of ten or more had the right sign. The check of ωB97M-V, whose marks were 2 powers of ten, 50% and 85%, was missed. For the 80 with a ligand that we class, like this one, as binding by three or more donors, the mean error was +6.2, with a standard deviation of 4.0. For the 7 with this case's charges, the mean error was +5.8, with a standard deviation of 2.9. For the 4 with this ion, the mean error was −0.1. For the 14 with this ligand, the mean error was +4.2, with a standard deviation of 1.5.", "scatter": "Independent searches of one solute's outer waters scatter by about 6 kJ/mol, which here is a standard deviation of about 1.3 in the value.", "log₁₀ K of binding": {"ωB97M-V": 22.2, "PBE0-D3(BJ)": 23.9, "r²SCAN-D4": 23.5}, "agreement": "The 3 methods agree in sign, and span 1.7, or 8% of ωB97M-V's value. They share the structures and the model of the water, whose errors aren't in that spread."}, {"model": "with no outer waters", "equation": "[Mn(H₂O)₆]³⁺ + C₆H₅O₇³⁻ ⇌ [Mn(C₆H₅O₇)(H₂O)₃] + 3 H₂O", "known_error": "Against 553 binding constants that were measured, or follow from measured constants, ωB97M-V's values with no outer waters were 9.3 powers of ten off on average (185% of their mean size), with a mean error of +9.3. The other methods' average misses were: PBE0-D3(BJ) 10.0, r²SCAN-D4 10.1, LC-ωPBE-D3(BJ) 10.4, CCSD(T) 9.1 (on 188). Between like-charged cases that differ only in the ion or the ligand, the 2741 changes were off by 121% of their measured mean size, and 93% of the 1754 of a power of ten or more had the right sign. Within one oxidation state, the 2708 changes were off by 120% of their measured mean size, and 93% of the 1736 of a power of ten or more had the right sign. The check of ωB97M-V, whose marks were 2 powers of ten, 50% and 85%, was missed. For the 80 with a ligand that we class, like this one, as binding by three or more donors, the mean error was +16.8, with a standard deviation of 9.9. For the 7 with this case's charges, the mean error was +27.5, with a standard deviation of 6.1. For the 4 with this ion, the mean error was +18.1. For the 14 with this ligand, the mean error was +14.1, with a standard deviation of 5.5.", "log₁₀ K of binding": {"ωB97M-V": 44.3, "PBE0-D3(BJ)": 46.2, "r²SCAN-D4": 46.9, "LC-ωPBE-D3(BJ)": 46.2}, "agreement": "The 4 methods agree in sign, and span 2.6, or 6% of ωB97M-V's value. They share the structures and the model of the water, whose errors aren't in that spread.", "in_another_continuum": {"ωB97M-V in C-PCM": 64.4}}], "free_energy's_parts_kJ_per_mol": {"ωB97M-V energy in a vacuum": -3444.5, "ωB97M-V SMD solvation": 3236.7, "B3LYP-D4 nuclear motion, with spin and symmetry": -44.9, "total with no outer waters": -252.7, "ωB97M-V change to the model with outer waters": 126.2, "total with 12 outer waters": -126.5}, "species": [{"species": "[Mn(H₂O)₆]³⁺", "spin": "quintet", "spins_tried": ["quintet"], "ωB97M-V_⟨S²⟩": 6.028, "coordination_number": 6, "shape": "octahedral", "bonds_to_the_centre": [{"donor": "H₂O", "B3LYP-D4_lengths_Å": [1.959, 1.96, 1.96, 1.968, 2.158, 2.159], "ωB97M-V_bond_orders": [0.37, 0.37, 0.37, 0.36, 0.2, 0.19]}], "ωB97M-V_charges_e": {"Mn": 1.8, "H₂O, on average": 0.2}, "ωB97M-V_spin_on_the_centre": 3.86, "most_positive_proton": {"on": "O", "ωB97M-V_charge_e": 0.467, "B3LYP-D4_bond_length_Å": 0.977}, "ωB97M-V_levels_eV": {"highest filled": -11.719, "lowest empty": -2.936}, "ωB97M-V_dipole_D": 3.14, "ωB97M-V_SMD_solvation_energy_kJ_per_mol": -1987.3, "B3LYP-D4_zero_point_energy_kJ_per_mol": 394.2, "symmetry_number": 24, "searched": {"relaxations by the learned potential": 264, "constitutions ranked by DFT": 7, "forms that DFT began to relax": 6}, "its_clusters_with_outer_waters": [{"hydrogen_bonds_given_to_the_outer_waters": 12, "hydrogen_bonds_taken_from_them": 2, "ωB97M-V_charge_on_them_e": 1.04, "B3LYP-D4_bonds_to_the_centre_Å": {"H₂O": [1.926, 1.937, 1.943, 1.98, 2.192, 2.28]}, "ωB97M-V_chemical_potential_less_that_with_no_outer_waters_kJ_per_mol": -107.9}, {"hydrogen_bonds_given_to_the_outer_waters": 11, "hydrogen_bonds_taken_from_them": 2, "ωB97M-V_charge_on_them_e": 0.99, "B3LYP-D4_bonds_to_the_centre_Å": {"H₂O": [1.933, 1.938, 1.944, 1.977, 2.217, 2.255]}, "ωB97M-V_chemical_potential_less_that_with_no_outer_waters_kJ_per_mol": -108.4}, {"hydrogen_bonds_given_to_the_outer_waters": 12, "hydrogen_bonds_taken_from_them": 1, "ωB97M-V_charge_on_them_e": 1.03, "B3LYP-D4_bonds_to_the_centre_Å": {"H₂O": [1.927, 1.945, 1.957, 1.99, 2.166, 2.262]}, "ωB97M-V_chemical_potential_less_that_with_no_outer_waters_kJ_per_mol": -102.8}]}, {"species": "C₆H₅O₇³⁻", "spin": "singlet", "the_ligands'_movable_protons_are_on": {"alcohol O": 1}, "most_positive_proton": {"on": "O", "ωB97M-V_charge_e": 0.385, "B3LYP-D4_bond_length_Å": 0.98}, "ωB97M-V_most_negative_donor's_charge_e": -0.79, "ωB97M-V_levels_eV": {"highest filled": -9.117, "lowest empty": 1.081}, "ωB97M-V_dipole_D": 4.81, "ωB97M-V_SMD_solvation_energy_kJ_per_mol": -1658.4, "B3LYP-D4_zero_point_energy_kJ_per_mol": 300.8, "symmetry_number": 1, "searched": {"relaxations by the learned potential": 264, "constitutions ranked by DFT": 3, "forms that DFT began to relax": 4}, "its_clusters_with_outer_waters": [{"hydrogen_bonds_given_to_the_outer_waters": 0, "hydrogen_bonds_taken_from_them": 10, "ωB97M-V_charge_on_them_e": -0.82, "ωB97M-V_chemical_potential_less_that_with_no_outer_waters_kJ_per_mol": -39.9}, {"hydrogen_bonds_given_to_the_outer_waters": 0, "hydrogen_bonds_taken_from_them": 12, "ωB97M-V_charge_on_them_e": -0.9, "ωB97M-V_chemical_potential_less_that_with_no_outer_waters_kJ_per_mol": -43.4}, {"hydrogen_bonds_given_to_the_outer_waters": 0, "hydrogen_bonds_taken_from_them": 12, "ωB97M-V_charge_on_them_e": -0.86, "ωB97M-V_chemical_potential_less_that_with_no_outer_waters_kJ_per_mol": -43.7}]}, {"species": "[Mn(C₆H₅O₇)(H₂O)₃]", "spin": "quintet", "spins_tried": ["quintet"], "ωB97M-V_⟨S²⟩": 6.053, "coordination_number": 6, "shape": "octahedral", "opposite_each_other": ["H₂O and alcohol O of C₆H₅O₇", "H₂O and carboxyl O (like atom 2) of C₆H₅O₇", "H₂O and carboxyl O (like atom 4) of C₆H₅O₇"], "bonds_to_the_centre": [{"donor": "alcohol O of C₆H₅O₇", "B3LYP-D4_lengths_Å": [1.823], "ωB97M-V_bond_orders": [0.66]}, {"donor": "carboxyl O (like atom 4) of C₆H₅O₇", "B3LYP-D4_lengths_Å": [1.937], "ωB97M-V_bond_orders": [0.41]}, {"donor": "carboxyl O (like atom 2) of C₆H₅O₇", "B3LYP-D4_lengths_Å": [2.136], "ωB97M-V_bond_orders": [0.22]}, {"donor": "H₂O", "B3LYP-D4_lengths_Å": [2.021, 2.092, 2.226], "ωB97M-V_bond_orders": [0.26, 0.22, 0.16]}], "ωB97M-V_charges_e": {"Mn": 1.68, "C₆H₅O₇": -2.08, "H₂O, on average": 0.14}, "ωB97M-V_spin_on_the_centre": 3.88, "the_ligands'_movable_protons_are_on": {"carboxyl O (like atom 4)": 1}, "most_positive_proton": {"on": "O", "ωB97M-V_charge_e": 0.452, "B3LYP-D4_bond_length_Å": 0.973}, "ωB97M-V_levels_eV": {"highest filled": -9.65, "lowest empty": -1.146}, "ωB97M-V_dipole_D": 25.17, "ωB97M-V_SMD_solvation_energy_kJ_per_mol": -316.6, "B3LYP-D4_zero_point_energy_kJ_per_mol": 504.8, "symmetry_number": 0.5, "searched": {"relaxations by the learned potential": 616, "constitutions ranked by DFT": 64, "forms that DFT began to relax": 18}, "other_forms": [{"form": "[Mn(C₆H₆O₇)(OH)(H₂O)₂]", "spin": "quintet", "shape": "octahedral", "donors": {"alcohol OH of C₆H₆O₇": 1, "carboxyl O (like atom 4) of C₆H₆O₇": 1, "carboxyl O (like atom 2) of C₆H₆O₇": 1, "H₂O": 2, "OH": 1}, "the_ligands'_movable_protons_are_on": {"alcohol O, bound to the centre": 1, "carboxyl O (like atom 4)": 1}, "free_energy_above_it_with_no_outer_waters_kJ_per_mol": {"ωB97M-V": -1.4, "PBE0-D3(BJ)": 2.6, "r²SCAN-D4": 2.5, "LC-ωPBE-D3(BJ)": 1.0}}, {"form": "[Mn(C₆H₅O₇)(H₂O)₂]", "spin": "quintet", "shape": "square pyramidal", "donors": {"alcohol O of C₆H₅O₇": 1, "carboxyl O (like atom 4) of C₆H₅O₇": 1, "carboxyl O (like atom 2) of C₆H₅O₇": 1, "H₂O": 2}, "the_ligands'_movable_protons_are_on": {"carboxyl O (like atom 4)": 1}, "free_energy_above_it_with_no_outer_waters_kJ_per_mol": {"ωB97M-V": 20.6, "PBE0-D3(BJ)": 12.7, "r²SCAN-D4": 15.7, "LC-ωPBE-D3(BJ)": 12.6}}], "B3LYP-D4_harmonic_wavenumbers_cm⁻¹": "48 59 67 72 76 84 88 99 116 120 140 147 149 169 175 199 223 255 277 285 296 319 332 359 386 399 409 424 444 501 511 525 546 567 612 632 656 678 683 725 743 827 835 844 896 902 937 950 1058 1099 1157 1201 1266 1290 1310 1339 1348 1383 1390 1400 1421 1571 1575 1576 1639 1656 1754 3058 3060 3127 3158 3166 3720 3725 3748 3797 3798 3825", "B3LYP-D4_atoms_Å": "Mn 0.000 0.000 0.000; O 1.409 -0.602 -0.988; C 1.303 -0.218 -2.358; C 0.303 -1.143 -3.067; C -1.067 -1.296 -2.412; O -1.241 -0.900 -1.185; O -1.983 -1.826 -3.048; C 2.695 -0.347 -2.996; C 3.789 0.453 -2.315; O 3.728 0.540 -0.989; O 4.714 0.966 -2.921; C 0.788 1.257 -2.412; O 0.186 1.645 -1.350; O 0.953 1.933 -3.435; H 0.737 -2.156 -3.102; H 0.151 -0.825 -4.108; H 2.658 -0.063 -4.054; H 2.999 -1.406 -2.942; O -1.589 0.729 1.015; O 0.153 -1.696 1.435; O 1.203 1.056 1.347; H 2.892 0.091 -0.672; H -2.421 0.229 0.948; H -1.467 0.953 1.954; H 0.978 -2.204 1.375; H 0.040 -1.494 2.378; H 1.797 0.501 1.881; H 1.774 1.711 0.911", "forms_compared_with_outer_waters": {"about": "Each is from its own search, and as DFT left it. Their free energies are by ωB97M-V and the learned potential's vibrations, and are unsure by about 10 kJ/mol. ", "forms": [{"form": "[Mn(C₆H₅O₇)(H₂O)₃]", "spin": "quintet", "shape": "octahedral", "donors": {"alcohol O of C₆H₅O₇": 1, "carboxyl O (like atom 4) of C₆H₅O₇": 1, "carboxyl O (like atom 2) of C₆H₅O₇": 1, "H₂O": 3}, "the_ligands'_movable_protons_are_on": {"carboxyl O (like atom 4)": 1}, "free_energy_kJ_per_mol": 0}, {"form": "[Mn(C₆H₆O₇)(OH)(H₂O)₂]", "spin": "quintet", "shape": "octahedral", "donors": {"alcohol OH of C₆H₆O₇": 1, "carboxyl O (like atom 4) of C₆H₆O₇": 1, "carboxyl O (like atom 2) of C₆H₆O₇": 1, "H₂O": 2, "OH": 1}, "the_ligands'_movable_protons_are_on": {"alcohol O, bound to the centre": 1, "carboxyl O (like atom 4)": 1}, "free_energy_kJ_per_mol": 13}]}, "its_clusters_with_outer_waters": [{"hydrogen_bonds_given_to_the_outer_waters": 6, "hydrogen_bonds_taken_from_them": 6, "ωB97M-V_charge_on_them_e": 0.19, "B3LYP-D4_bonds_to_the_centre_Å": {"alcohol O of C₆H₅O₇": [1.873], "carboxyl O (like atom 4) of C₆H₅O₇": [1.933], "carboxyl O (like atom 2) of C₆H₅O₇": [2.197], "H₂O": [1.968, 1.971, 2.257]}, "ωB97M-V_chemical_potential_less_that_with_no_outer_waters_kJ_per_mol": -49.6}], "the_first_cluster's_B3LYP-D4_atoms_Å": "Mn 0.000 0.000 0.000; O 1.249 -0.876 -1.087; C 1.184 -0.457 -2.445; C -0.041 -1.082 -3.131; C -1.372 -0.939 -2.410; O -1.416 -0.603 -1.168; O -2.422 -1.195 -3.030; C 2.472 -0.918 -3.145; C 3.748 -0.384 -2.529; O 3.744 -0.239 -1.204; O 4.750 -0.125 -3.171; C 1.059 1.099 -2.445; O 0.466 1.591 -1.441; O 1.546 1.768 -3.385; H 0.133 -2.167 -3.225; H -0.157 -0.690 -4.152; H 2.458 -0.655 -4.208; H 2.522 -2.018 -3.071; O -1.335 1.023 1.021; O -0.227 -1.750 1.406; O 1.396 0.687 1.211; H 2.835 -0.472 -0.847; H -2.276 0.663 1.032; H -1.067 1.271 1.964; H 0.479 -2.394 1.182; H -0.018 -1.471 2.329; H 2.012 0.006 1.608; H 1.967 1.451 0.903; O -4.633 -0.597 -1.469; H -5.221 -1.368 -1.472; H -3.864 -0.857 -2.033; O 4.962 0.650 1.164; H 5.918 0.716 1.312; H 4.857 0.327 0.247; O 3.159 3.550 -1.899; H 2.593 3.010 -2.494; H 4.053 3.462 -2.262; O -0.522 1.657 3.435; H 0.178 2.326 3.244; H -0.039 0.837 3.679; O 3.057 -1.084 2.280; H 2.924 -1.834 1.659; H 3.873 -0.617 1.994; O -3.808 0.118 1.039; H -4.099 -0.177 0.137; H -3.868 -0.675 1.595; O 1.343 3.612 2.754; H 1.987 3.344 2.062; H 1.883 3.964 3.477; O 1.605 1.112 -6.074; H 1.625 1.305 -5.109; H 2.451 1.445 -6.408; O -2.386 -1.912 -5.708; H -3.317 -2.035 -5.947; H -2.404 -1.658 -4.757; O 2.095 -2.970 0.458; H 1.887 -2.420 -0.330; H 2.345 -3.845 0.127; O 0.710 -0.841 3.853; H 0.646 -1.348 4.676; H 1.640 -0.925 3.555; O 3.038 2.669 0.703; H 3.848 2.145 0.882; H 3.101 2.974 -0.237"}], "run_times": ["a search by a learned potential (OrbMol-v2, with a cheap continuum), with single points by B3LYP-D4 in C-PCM water in PySCF, 2 runs (3 to 22 atoms): 18 to 271 s each on 8 vCPUs (AMD EPYC).", "relaxation of the likeliest forms by B3LYP-D4 in C-PCM water, in PySCF, 2 runs (18 to 22 atoms): 375 to 941 s each on 8 vCPUs (AMD EPYC).", "a search by a learned potential (OrbMol-v2, with a cheap continuum), with single points and forces by B3LYP-D4 in C-PCM water in PySCF (22 atoms): 179 s on 8 vCPUs (Intel Xeon).", "relaxation of the likeliest forms by B3LYP-D4 in C-PCM water, in PySCF (3 atoms): 17 s on 4 vCPUs (AMD EPYC).", "vibrations by B3LYP-D4 in C-PCM water, in PySCF (3 atoms): 5 s on 4 vCPUs (AMD EPYC).", "def2-TZVPD single points in PySCF, in four functionals in SMD water, and in ωB97M-V also in C-PCM and a vacuum, 8 runs (3 to 19 atoms): 11 to 808 s each on 4 vCPUs (AMD EPYC, Intel Xeon).", "vibrations by B3LYP-D4 in C-PCM water, in PySCF, 3 runs (18 to 25 atoms): 273 to 1,341 s each on 16 vCPUs (AMD EPYC, Intel Xeon).", "a search of outer waters by a learned potential (OrbMol-v2, with a cheap continuum), 8 runs (54 to 64 atoms): 849 to 1,899 s each on 32 vCPUs (AMD EPYC, Intel Xeon).", "relaxation with outer waters by B3LYP-D4 in C-PCM water, in PySCF, 6 runs (54 to 55 atoms): 632 to 1,236 s each on 16 vCPUs (AMD EPYC).", "vibrations with outer waters by B3LYP-D4 in C-PCM water, in PySCF, 21 runs (54 to 64 atoms): 1,580 to 6,773 s each on 32 vCPUs (AMD EPYC, Intel Xeon).", "def2-TZVPD single points in PySCF, in three functionals in SMD water, 3 runs (55 atoms): 1,295 to 1,653 s each on 16 vCPUs (AMD EPYC).", "a search by a learned potential (OrbMol-v2, with a cheap continuum), with single points by B3LYP-D4 in C-PCM water in PySCF (18 atoms): 146 s on 16 vCPUs (Intel Xeon).", "def2-TZVPD single points in PySCF, in three functionals in SMD water, 3 runs (54 atoms): 712 to 815 s each on 32 vCPUs (AMD EPYC).", "a search by a learned potential (OrbMol-v2, with a cheap continuum), with single points and forces by B3LYP-D4 in C-PCM water in PySCF (34 atoms): 1,413 s on 16 vCPUs (AMD EPYC).", "relaxation of the likeliest forms by B3LYP-D4 in C-PCM water, in PySCF, 2 runs (31 atoms): 1,779 to 2,315 s each on 16 vCPUs (AMD EPYC).", "a search by a learned potential (OrbMol-v2, with a cheap continuum and a closed-shell stand-in for the centre), with single points and forces by B3LYP-D4 in C-PCM water in PySCF (34 atoms): 2,850 s on 16 vCPUs (Intel Xeon).", "def2-TZVPD single points in PySCF, in four functionals in SMD water, and in ωB97M-V also in C-PCM and a vacuum, 7 runs (25 to 31 atoms): 1,387 to 2,917 s each on 8 vCPUs (AMD EPYC, Intel Xeon).", "vibrations by B3LYP-D4 in C-PCM water, in PySCF, 2 runs (28 atoms): 1,116 to 1,280 s each on 32 vCPUs (AMD EPYC, Intel Xeon).", "relaxation with outer waters by B3LYP-D4 in C-PCM water, in PySCF, 2 runs (64 atoms): 2,074 to 2,075 s each on 32 vCPUs (AMD EPYC).", "def2-TZVPD single points in PySCF, in three functionals in SMD water, 2 runs (64 atoms): 1,568 to 2,147 s each on 60 vCPUs (Intel Xeon)."]}